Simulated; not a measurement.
{"formula": "CsAgPbF6", "space_group": "P312", "property": "spin–orbit splittings at the band edges", "method": {"name": "r²SCAN with spin–orbit coupling", "program": "dft", "known_error": "In our tests on 11 semiconductors with no atom heavier than tellurium, r²SCAN's split-off energies were typically 5% under the measured ones (in Carrier and Wei, arXiv:cond-mat/0403409), while its gaps are usually too narrow, and its spin splittings have had only one test against measurement (Sakano et al., arXiv:1205.3005)."}, "notes": ["The bands, and so the gap, were made self-consistent with spin–orbit coupling, with no atom moved.", "Coordinates of k are in the reciprocal axes of the conventional cell.", "The remaining notes are on the crystal's structure and ground state.", "r²SCAN puts Cu's and Ag's filled d levels too high, so such a compound's gap is typically 1 to 2 eV too narrow, and can close."], "values": {"r²SCAN_gap_without_the_coupling_eV": 1.66, "r²SCAN_gap_with_the_coupling_eV": 1.58, "valence_top_at": "near k = (0, 0, 0.33)", "conduction_bottom_at": "Γ", "valence_spin_splitting_meV": 6, "valence_spin_splitting_coefficient_α_eV_Å": "under 0.05", "conduction_spin_splitting_meV": 0, "conduction_spin_splitting_coefficient_α_eV_Å": "under 0.05"}, "structure": {"cell": {"a": 6.154, "c": 6.184}, "sites": [["Cs", "1a", 0, 0, 0], ["Ag", "1d", "1/3", "2/3", 0.5], ["Pb", "1f", "2/3", "1/3", 0.5], ["F", "6l", 0.3984, 0.0453, 0.6909]], "relaxed_in": "r²SCAN", "starting_structure": "a calculated one from the Alexandria database"}, "ground_state": {"method": "r²SCAN", "program": "dft", "energy_above_hull_meV_per_atom": 42, "magnetic_order": "none"}, "notes_on_the_results": {"notes": ["Without the coupling, neither edge is a threefold level that lies clear of the other bands, so no split-off energy is given.", "Spins at the valence edge: the band's two branches lie 6.4 meV apart. The edge lies 0.169 Å⁻¹ from A, where time reversal makes them meet, and 2.4 meV higher than the band there. Near A they have no splitting that is linear in k, or one with a coefficient under 0.05 eV Å. The fit gives about 0.022, which is too small to be resolved here.", "Spins at the conduction edge: the band's two branches lie within 1 meV of each other. Near Γ they have no splitting that is linear in k, or one with a coefficient under 0.05 eV Å. The fit gives about 0.007, which is too small to be resolved here.", "The remaining notes are on the crystal's structure and ground state.", "The crystal's relaxation began in space group C2 with 9 atoms in the primitive cell, and ended within 0.03 Å of the higher symmetry of space group P312."]}, "run_times": {"this_property": ["r²SCAN+SOC single point with band energies (9 atoms, 45 k-points, with a search for the band edges over many further k-points): 28 s on 16 vCPUs (Intel Xeon)."]}}